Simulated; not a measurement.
{"material": "amorphous SiO₂/largely crystalline HfO₂ with an oxide layer of 75% Ti and 25% Dy", "family": "dipole layers between amorphous silica and largely crystalline hafnia", "design": {"dopant": "Dy", "codopant": "Ti", "share": 75}, "added_cations_1e14_per_cm2": {"Dy": 1.81, "Ti": 5.44}, "method": "Learned potentials made this structure. NEP89 quenched the two films, and PET-MAD relaxed them, and then, with every mass set to 25 u, melted the middle of the stack at 5000 K, held it at 3200 K for 4.5 ps, cooled it to 1400 K in 9 ps and then to 100 K, and relaxed it. r²SCAN in our DFT code at 500 eV (PAW, Γ point, dipole correction) then relaxed it for up to 12 steps, towards 0.12 eV/Å. Atoms tagged 0 stayed where the potentials put them, and those tagged 2 moved as one body. The undoped stacks' and crystalline oxides' values were calculated beforehand in our DFT code, with the same PAW files. A threshold shift is the vacuum step of a blank, which is the same stack with a layer of HfO₂, less this stack's. The learned potential is poor for open 4f shells, so it melted Y in place of Dy, and only the DFT relaxation tells the two apart. There Dy is trivalent, with its 4f electrons held in the core, so their levels are left out of the gap.", "check_against_measurements": "This method missed its check: for six elements, differences between mean shifts were 0.32 V off, where 0.25 was allowed and predicting no change gives 0.44. That supports a large change's direction, and not its size. The other quantities are unchecked. Measured with Dy alone, in other stacks: about −0.25 V from a 1 nm cap, of which an unknown share reached the interface (Van Elshocht et al., Journal of Vacuum Science and Technology B 27, 209, 2009). Measured with Ti alone, in other stacks: about +0.25 V for 1 nm of its oxide (Maeng et al., Applied Physics Letters 96, 082905, 2010).", "limits": "There is no silicon channel, gate metal or fixed charge, and the layer was put at the interface by hand. The potentials have no explicit long-range electrostatics. PET-MAD's energies favour large dipoles more than r²SCAN's do, so it probably exaggerates differences between layers. The slab's free faces can set its gap. The melt's height is fixed by an assumed volume for each oxide, which the added thickness mostly repeats.", "note": "This is one small glass. Its step scatters from glass to glass by 0.6 to 1.2 V, depending on the layer, so only the mean of many is a prediction. A state's shares are as our DFT code divides it among the atoms, and another division would give other shares.", "caution": "Some of these results are doubtful; see the notes after them.", "zero_of_the_shifts": "The blank only adds HfO₂ to HfO₂, which should shift nothing, yet its vacuum step lies 0.26 ± 0.05 V from that of the stack with no layer, for an unknown cause. So the zero of these shifts is unsure by about that much, and those from the blank were mostly more negative than the measured ones. This layer's mean shift is negative from the blank and positive from the stack with no layer, so the calculation doesn't show which way it moves a threshold.", "threshold_shift_of_all_cells_V": {"mean": -0.011, "standard_error": 0.064, "cells": 127, "mean_from_the_stack_with_no_layer": 0.257}, "r2SCAN": {"vacuum_step_hafnia_less_silica_eV": -0.848, "slab_gap_eV": 3.131, "highest_filled_state_shares": {"O": 0.95, "Si": 0.03, "Hf": 0.0, "Ti": 0.01, "Dy": 0.0}, "lowest_empty_state_shares": {"O": 0.21, "Si": 0.0, "Hf": 0.03, "Ti": 0.75, "Dy": 0.0}, "threshold_shift_V": -0.206, "largest_force_left_eV_per_angstrom": 0.076, "dopants": {"Dy": {"effective_coordination_number": 5.33, "oxygen_bond_angstrom": 2.285, "share_of_its_oxygens_on_Si": 0.17, "share_of_its_oxygens_on_Hf": 0.67}, "Ti": {"effective_coordination_number": 4.14, "oxygen_bond_angstrom": 1.843, "share_of_its_oxygens_on_Si": 0.48, "share_of_its_oxygens_on_Hf": 0.33}}, "Si_O_Si_bridges": 41, "oxygens_on_one_Si": 14, "O_O_bonds": 0}, "structure_from_the_learned_potentials": {"cell_angstrom": [10.5, 10.5, 29.0], "elements": "O Si O O O Si Si Si Si O O Si O O Si O O Si O O O Si O O O O O Si Si Si O O O O O Si O Si O Si O O O Si Si O O O Si Si O O Si O Si O O O O O O Si O O Si O O O O O O Si Hf O O Hf O Hf O Hf O O Hf O Hf O O O O O Hf Hf Hf O O Hf O O O Hf O Hf O Hf O O O O Hf Hf Hf Hf O Hf O O O Hf O O O O O Hf O Hf O O O O Hf O O O O Hf O O O O O Hf O O O O O O O O Ti Ti O O O O Ti O O O Ti O Dy Ti Dy Ti O", "tags": "00010110100001111010110111100011010001011100000110011110100001100101011122221121112222111111222122112222111122111222211221212211111221112122221111111111111111111111111", "positions_angstrom": [[9.705, 2.914, 5.286], [5.353, 4.503, 6.697], [2.316, 9.972, 5.811], [6.063, 3.705, 10.567], [0.91, 6.389, 7.626], [0.112, 6.764, 10.92], [3.926, 1.759, 13.434], [0.956, 6.766, 6.027], [2.016, 6.016, 16.818], [6.154, 0.969, 7.892], [7.594, 1.298, 5.724], [10.492, 2.656, 8.436], [0.578, 3.699, 7.341], [7.516, 8.82, 9.961], [4.725, 2.849, 10.917], [2.332, 5.478, 12.416], [1.905, 10.063, 10.499], [9.18, 1.547, 6.062], [5.252, 9.944, 9.965], [6.654, 5.392, 6.317], [1.057, 3.15, 11.752], [2.348, 9.82, 12.235], [1.204, 1.643, 8.814], [8.895, 9.941, 12.755], [6.142, 8.855, 12.233], [5.063, 2.207, 12.366], [0.343, 5.163, 10.987], [7.882, 5.614, 7.323], [3.874, 9.891, 6.347], [2.011, 6.292, 8.812], [1.342, 7.276, 9.947], [6.498, 6.3, 9.979], [5.508, 2.968, 6.18], [3.182, 3.045, 14.252], [10.183, 0.298, 5.713], [0.75, 9.684, 6.276], [4.953, 0.424, 5.644], [7.761, 7.292, 9.585], [9.308, 1.839, 7.661], [1.945, 4.42, 11.124], [9.345, 1.977, 11.935], [3.439, 3.697, 11.235], [0.666, 5.363, 5.204], [6.073, 1.426, 6.326], [3.725, 6.947, 6.51], [9.153, 5.271, 6.478], [5.13, 4.514, 8.318], [2.262, 4.874, 9.516], [9.944, 3.452, 11.432], [10.303, 4.247, 6.019], [4.221, 5.457, 6.052], [9.841, 3.223, 9.77], [1.44, 0.085, 9.097], [7.186, 0.622, 11.276], [6.324, 4.772, 9.414], [3.804, 10.355, 7.911], [7.577, 1.383, 13.852], [2.442, 7.147, 5.574], [4.506, 8.368, 6.272], [0.769, 9.697, 7.909], [0.193, 8.203, 5.81], [6.542, 9.685, 10.925], [4.746, 0.988, 14.582], [7.91, 7.113, 7.973], [4.909, 0.551, 8.861], [3.393, 8.604, 12.444], [7.689, 4.542, 8.544], [4.373, 1.836, 9.671], [3.37, 6.848, 8.106], [1.046, 9.696, 13.136], [9.144, 6.872, 10.25], [8.289, 0.911, 12.459], [0.932, 6.526, 23.357], [0.924, 2.524, 21.789], [0.932, 5.049, 21.974], [4.43, 1.272, 23.37], [9.61, 1.196, 20.052], [2.373, 10.3, 18.207], [2.682, 5.376, 23.79], [0.807, 2.34, 19.653], [5.857, 6.379, 19.683], [0.767, 3.563, 18.03], [6.18, 3.936, 22.263], [6.182, 0.124, 23.796], [0.928, 1.269, 23.369], [7.928, 10.303, 21.975], [4.404, 10.244, 18.804], [2.904, 3.751, 20.166], [2.579, 8.905, 20.094], [9.661, 6.399, 19.849], [5.025, 7.566, 13.179], [4.423, 1.858, 19.808], [7.931, 6.525, 23.36], [4.427, 7.773, 21.782], [0.93, 10.304, 21.968], [9.743, 4.92, 18.452], [2.679, 2.566, 23.744], [7.925, 2.526, 21.784], [8.053, 8.734, 18.135], [9.652, 10.194, 18.622], [6.183, 7.815, 23.737], [7.93, 1.274, 23.368], [4.431, 10.3, 21.981], [2.68, 3.934, 22.268], [9.66, 3.734, 20.128], [6.597, 10.238, 16.246], [2.494, 1.17, 19.758], [8.177, 6.145, 17.724], [6.18, 9.187, 22.265], [9.679, 9.19, 22.254], [6.408, 10.079, 18.246], [4.351, 4.845, 19.124], [6.414, 2.828, 16.096], [4.431, 6.52, 23.365], [2.674, 7.818, 23.735], [9.673, 2.57, 23.746], [7.926, 7.775, 21.775], [0.96, 7.565, 19.62], [7.711, 5.184, 15.201], [9.681, 5.38, 23.788], [4.43, 5.049, 21.974], [3.108, 4.964, 17.397], [9.681, 7.821, 23.725], [4.452, 8.024, 19.648], [4.427, 2.522, 21.784], [2.679, 9.186, 22.26], [1.567, 5.203, 15.446], [8.466, 7.206, 13.728], [2.864, 0.781, 16.654], [5.252, 8.105, 17.692], [7.736, 7.281, 19.588], [9.682, 0.126, 23.785], [6.18, 5.374, 23.788], [0.821, 8.92, 18.151], [5.753, 7.804, 15.08], [7.877, 2.325, 19.619], [2.676, 0.124, 23.788], [9.726, 8.762, 15.337], [7.93, 5.053, 21.972], [0.932, 7.775, 21.771], [6.177, 2.566, 23.739], [9.678, 3.938, 22.269], [5.971, 3.63, 20.084], [9.779, 8.914, 20.168], [2.963, 0.778, 12.606], [4.308, 2.896, 18.144], [8.853, 4.426, 12.285], [3.108, 6.509, 19.483], [4.017, 6.08, 14.522], [6.281, 1.068, 19.777], [2.766, 4.919, 14.016], [7.031, 4.426, 16.688], [8.156, 3.619, 18.023], [0.641, 0.953, 18.096], [0.145, 7.452, 12.334], [8.054, 0.854, 18.13], [6.422, 1.216, 15.213], [0.769, 6.273, 17.839], [6.169, 5.981, 12.759], [5.536, 5.443, 17.116], [7.844, 5.587, 13.317], [6.343, 8.88, 20.098], [2.624, 2.856, 16.668], [9.988, 8.738, 13.525], [7.994, 7.718, 15.91], [4.693, 6.962, 16.339], [2.865, 7.388, 16.572]]}, "structure_after_r2SCAN": {"cell_angstrom": [10.5, 10.5, 29.0], "elements": "O Si O O O Si Si Si Si O O Si O O Si O O Si O O O Si O O O O O Si Si Si O O O O O Si O Si O Si O O O Si Si O O O Si Si O O Si O Si O O O O O O Si O O Si O O O O O O Si Hf O O Hf O Hf O Hf O O Hf O Hf O O O O O Hf Hf Hf O O Hf O O O Hf O Hf O Hf O O O O Hf Hf Hf Hf O Hf O O O Hf O O O O O Hf O Hf O O O O Hf O O O O Hf O O O O O Hf O O O O O O O O Ti Ti O O O O Ti O O O Ti O Dy Ti Dy Ti O", "tags": "00010110100001111010110111100011010001011100000110011110100001100101011122221121112222111111222122112222111122111222211221212211111221112122221111111111111111111111111", "positions_angstrom": [[9.705, 2.914, 5.286], [5.353, 4.503, 6.697], [2.316, 9.972, 5.811], [6.091, 3.68, 10.538], [0.91, 6.389, 7.626], [0.117, 6.709, 10.91], [4.06, 1.562, 13.337], [0.956, 6.766, 6.027], [2.133, 5.759, 16.514], [6.154, 0.969, 7.892], [7.594, 1.298, 5.724], [10.492, 2.656, 8.436], [0.578, 3.699, 7.341], [7.494, 8.822, 9.881], [4.755, 2.828, 10.884], [2.358, 5.544, 12.276], [1.882, 10.018, 10.474], [9.18, 1.547, 6.062], [5.237, 9.967, 9.985], [6.654, 5.392, 6.317], [1.135, 3.158, 11.72], [2.388, 9.705, 12.16], [1.204, 1.643, 8.814], [9.052, 9.8, 12.465], [6.168, 8.801, 12.176], [5.146, 2.098, 12.263], [0.361, 5.114, 10.881], [7.882, 5.614, 7.323], [3.874, 9.891, 6.347], [2.011, 6.292, 8.812], [1.333, 7.26, 9.941], [6.487, 6.304, 9.947], [5.508, 2.968, 6.18], [3.301, 2.812, 14.149], [10.183, 0.298, 5.713], [0.75, 9.684, 6.276], [4.953, 0.424, 5.644], [7.761, 7.287, 9.578], [9.308, 1.839, 7.661], [1.99, 4.435, 11.058], [9.493, 1.886, 11.872], [3.506, 3.718, 11.298], [0.666, 5.363, 5.204], [6.073, 1.426, 6.326], [3.725, 6.947, 6.51], [9.153, 5.271, 6.478], [5.13, 4.514, 8.318], [2.33, 4.859, 9.471], [10.01, 3.397, 11.391], [10.303, 4.247, 6.019], [4.221, 5.457, 6.052], [9.826, 3.207, 9.752], [1.432, 0.083, 9.091], [7.264, 0.588, 11.196], [6.324, 4.769, 9.405], [3.804, 10.355, 7.911], [7.787, 1.168, 13.755], [2.442, 7.147, 5.574], [4.506, 8.368, 6.272], [0.769, 9.697, 7.909], [0.193, 8.203, 5.81], [6.557, 9.67, 10.889], [4.935, 0.734, 14.394], [7.91, 7.113, 7.973], [4.909, 0.551, 8.861], [3.407, 8.462, 12.285], [7.689, 4.542, 8.544], [4.345, 1.857, 9.626], [3.37, 6.848, 8.106], [1.133, 9.598, 13.134], [9.121, 6.876, 10.309], [8.44, 0.786, 12.317], [1.084, 6.182, 23.038], [1.076, 2.18, 21.47], [1.084, 4.706, 21.655], [4.582, 0.928, 23.051], [9.748, 0.861, 19.712], [2.513, 9.987, 17.843], [2.834, 5.032, 23.471], [0.938, 2.002, 19.33], [6.014, 6.054, 19.409], [0.92, 3.27, 17.74], [6.332, 3.592, 21.944], [6.334, -0.22, 23.477], [1.081, 0.925, 23.05], [8.08, 9.959, 21.656], [4.533, 9.956, 18.476], [3.073, 3.407, 19.846], [2.725, 8.575, 19.773], [9.806, 6.082, 19.574], [5.039, 7.426, 12.994], [4.543, 1.541, 19.478], [8.083, 6.181, 23.041], [4.579, 7.429, 21.463], [1.082, 9.96, 21.649], [9.896, 4.622, 18.178], [2.831, 2.222, 23.425], [8.078, 2.182, 21.465], [8.175, 8.434, 17.88], [9.792, 9.884, 18.264], [6.335, 7.472, 23.418], [8.082, 0.93, 23.049], [4.583, 9.957, 21.662], [2.832, 3.59, 21.949], [9.81, 3.402, 19.823], [6.743, 9.88, 15.984], [2.621, 0.84, 19.419], [8.3, 5.847, 17.461], [6.332, 8.843, 21.946], [9.832, 8.846, 21.935], [6.536, 9.776, 17.994], [4.514, 4.527, 18.812], [6.574, 2.592, 15.874], [4.583, 6.176, 23.046], [2.826, 7.474, 23.416], [9.825, 2.226, 23.427], [8.078, 7.431, 21.456], [1.082, 7.279, 19.309], [7.756, 5.079, 14.968], [9.834, 5.037, 23.469], [4.582, 4.705, 21.656], [3.271, 4.725, 17.034], [9.833, 7.477, 23.406], [4.588, 7.69, 19.356], [4.579, 2.178, 21.466], [2.831, 8.843, 21.941], [1.64, 4.997, 15.137], [8.446, 7.164, 13.535], [3.002, 0.485, 16.317], [5.414, 7.78, 17.423], [7.875, 6.956, 19.306], [9.834, -0.218, 23.466], [6.333, 5.03, 23.469], [0.959, 8.613, 17.823], [5.77, 7.571, 14.868], [8.015, 2.009, 19.293], [2.828, -0.22, 23.47], [9.7, 8.694, 15.231], [8.082, 4.709, 21.653], [1.085, 7.431, 21.452], [6.329, 2.223, 23.42], [9.831, 3.594, 21.95], [6.116, 3.308, 19.755], [9.937, 8.61, 19.838], [3.06, 0.637, 12.498], [4.432, 2.59, 17.816], [8.913, 4.334, 12.212], [3.282, 6.172, 19.17], [4.112, 5.811, 14.301], [6.421, 0.757, 19.49], [2.864, 4.693, 13.742], [7.185, 4.202, 16.451], [8.334, 3.328, 17.724], [0.783, 0.655, 17.749], [0.229, 7.306, 12.361], [8.178, 0.565, 17.802], [6.595, 0.947, 15.063], [0.911, 5.977, 17.565], [6.188, 5.868, 12.548], [5.673, 5.137, 16.894], [7.861, 5.533, 13.136], [6.475, 8.562, 19.804], [2.711, 2.566, 16.396], [10.054, 8.655, 13.446], [7.976, 7.542, 15.715], [4.764, 6.642, 16.11], [2.958, 7.158, 16.311]]}, "notes_on_the_results": {"known_limit": "Where our DFT code holds a lanthanide's 4f shell in the core, it uses pslibrary's PAW files with an added f projector. That projector was set by agreement with VASP, so a repeat in VASP isn't wholly independent. "}, "run_times": ["melt and quench of 2 cells with the learned potential PET-MAD, 64 runs (167 atoms): 2,048 to 5,146 s each on 4 vCPUs (AMD EPYC, Intel Xeon).", "r²SCAN relaxation in our DFT code, 127 runs (167 atoms): 100 to 1,174 s each on 16 vCPUs (AMD EPYC, Intel Xeon).", "HSE06 single point in our DFT code, 4 runs (167 atoms): 507 to 1,115 s each on 16 vCPUs (AMD EPYC, Intel Xeon)."]}